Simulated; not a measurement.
{"formula": "ThAl4C4", "space_group": "I4/m", "property": "phonon spectrum", "method": {"name": "harmonic phonons by finite displacements in r²SCAN", "program": "Our DFT code for the forces and phonopy 4.13 for the interpolation, with our own scripts for the force constants and sums", "known_error": "In our tests of r²SCAN, 11 of 136 crystals with a measured structure had an imaginary mode, and in 7 crystals whose lowest mode was at 20i to 73i cm⁻¹, VASP's lay within 9 cm⁻¹ of it."}, "notes": ["The force constants are from frozen waves at 8 distinct wavevectors, on a superlattice that is at least 15 Å across.", "The zone's boundary is listed only where a wave doubles the cell.", "The dispersion's lines are in the reciprocal axes of the conventional cell, and run from Γ up to the wave that doubles the primitive cell. A point with * is interpolated, which is least sure for the lowest branches, and can make a real mode imaginary. Without the LO–TO splitting, its longitudinal modes may be too low at ζ = 0, and any interpolated point is less sure.", "A negative frequency is an imaginary one.", "Wavevectors q are in the reciprocal axes of the conventional cell. After ≡ comes the shortest equivalent one.", "The vibrations are calculated without spin–orbit coupling, which can shift them with such heavy atoms."], "caution": "Some of these results are doubtful; see the notes after them.", "values": {"has_imaginary_modes": true, "most_imaginary_frequency_cm-1": -28, "most_imaginary_at": "q = (0, 0, 1) ≡ (1, 0, 0)", "highest_frequency_cm-1": 821, "optical_frequencies_at_gamma_cm-1": [-21, 113, 113, 217, 245, 317, 319, 319, 354, 354, 359, 403, 499, 546, 546, 579, 586, 599, 602, 602, 698, 698, 743, 811], "frequencies_at_zone_boundary_cm-1": {"q = (0, 0, 1) ≡ (1, 0, 0)": [-28, 100, 100, 166, 181, 181, 238, 284, 304, 304, 321, 340, 343, 386, 386, 478, 478, 556, 590, 594, 602, 602, 615, 673, 751, 808, 808], "q = (1/2, 1/2, 0)": [-21, 60, 110, 162, 171, 179, 213, 246, 303, 304, 313, 329, 337, 381, 426, 491, 551, 565, 589, 597, 599, 603, 604, 694, 729, 785, 821], "q = (1/2, 0, 1/2)": [52, 53, 136, 229, 234, 278, 285, 314, 327, 351, 365, 403, 419, 431, 468, 471, 494, 496, 522, 641, 645, 647, 676, 708, 738, 745, 757]}, "dispersion_cm-1": {"(ζ, 0, 0)": {"ζ = 0": [-21, 0, 0, 0, 113, 113, 217, 245, 317, 319, 319, 354, 354, 359, 403, 499, 546, 546, 579, 586, 599, 602, 602, 698, 698, 743, 811], "ζ = 1/2*": [-23, 70, 94, 111, 135, 206, 213, 262, 284, 305, 326, 333, 350, 386, 413, 492, 525, 558, 586, 596, 601, 606, 614, 680, 730, 779, 815], "ζ = 1": [-28, 100, 100, 166, 181, 181, 238, 284, 304, 304, 321, 340, 343, 386, 386, 478, 478, 556, 590, 594, 602, 602, 615, 673, 751, 808, 808]}, "(ζ, ζ, 0)": {"ζ = 0": [-21, 0, 0, 0, 113, 113, 217, 245, 317, 319, 319, 354, 354, 359, 403, 499, 546, 546, 579, 586, 599, 602, 602, 698, 698, 743, 811], "ζ = 1/4*": [-18, 51, 81, 85, 137, 162, 224, 238, 305, 316, 325, 335, 350, 371, 419, 499, 541, 561, 588, 595, 598, 601, 602, 693, 712, 761, 816], "ζ = 1/2": [-21, 60, 110, 162, 171, 179, 213, 246, 303, 304, 313, 329, 337, 381, 426, 491, 551, 565, 589, 597, 599, 603, 604, 694, 729, 785, 821]}, "(0, 0, ζ)": {"ζ = 0": [-21, 0, 0, 0, 113, 113, 217, 245, 317, 319, 319, 354, 354, 359, 403, 499, 546, 546, 579, 586, 599, 602, 602, 698, 698, 743, 811], "ζ = 1/2*": [53, 53, 137, 223, 272, 272, 303, 322, 322, 340, 342, 383, 436, 436, 438, 492, 500, 500, 524, 642, 642, 650, 663, 730, 735, 735, 765], "ζ = 1": [-28, 100, 100, 166, 181, 181, 238, 284, 304, 304, 321, 340, 343, 386, 386, 478, 478, 556, 590, 594, 602, 602, 615, 673, 751, 808, 808]}}, "density_of_states": {"bin_width_cm-1": 50, "percent_of_modes": [1, 8, 3, 3, 7, 6, 12, 7, 7, 7, 6, 4, 11, 5, 6, 5, 2], "percent_imaginary": 0.3}, "mean_frequency_cm-1": null, "zero_point_energy_meV_per_atom": null, "vibrational_entropy_J_per_K_mol_atoms": null, "isochoric_heat_capacity_J_per_K_mol_atoms": null}, "structure": {"cell": {"a": 8.223, "c": 3.333}, "sites": [["Th", "2a", 0, 0, 0], ["Al", "8h", 0.1798, 0.3584, 0], ["C", "8h", 0.2475, 0.5892, 0]], "relaxed_in": "r²SCAN", "starting_structure": "a calculated one from the Materials Project"}, "ground_state": {"method": "r²SCAN", "program": "our DFT code", "energy_above_hull_meV_per_atom": 0, "magnetic_order": "none"}, "notes_on_the_results": {"notes": ["With so small a gap the electrons are smeared by 0.15 eV, as a metal's are, which can put some of them across it.", "The band gap in r²SCAN is too small for Born charges, so the LO–TO splitting is left out near Γ, and the top of each band of modes may be too low. So may the highest frequency, and any gap between the bands may be too wide or not be real.", "There are imaginary modes at 3 of the 8 wavevectors that were calculated. The lowest calculated mode is 28i cm⁻¹ at the zone-boundary point q = (0, 0, 1) ≡ (1, 0, 0). It has 100% of its kinetic energy on Th, and moves the atoms mostly along c. Th moves furthest. So the crystal would distort at 0 K, unless zero-point motion prevents it. Heat can make such a structure stable, which harmonic phonons can't show.", "The sums over the modes don't count as values, since they need every mode to be real. With every imaginary mode, which is 0.3% of all, taken as a real one of the same size, the sums over the zone give a mean frequency of 428 cm⁻¹, a zero-point energy of 79.6 meV per atom, and at 298 K an entropy of 16.3 and a heat capacity of 17.3 J/(K·mol of atoms).", "The remaining notes are on the crystal's structure and ground state.", "In r²SCAN, a gap as narrow as this crystal's is often half the real one, or less."]}, "run_times": {"this_property": ["Our DFT code, r²SCAN single point (9 atoms, 1,080 k-points): 31 s on 4 vCPUs (Intel Xeon).", "Our DFT code, r²SCAN single point, 73 runs: from 13 s (9 atoms, 1,080 k-points) to 4.6 min (54 atoms, 180 k-points) on 16 vCPUs, summing to 2.0 h.", "phonopy, phonon spectrum and thermal properties from given force constants (9 atoms): 2 s on 4 vCPUs (AMD EPYC).", "phonopy, phonon density of states from given force constants (9 atoms): 2 s on 4 vCPUs (AMD EPYC).", "phonopy, phonon dispersion from given force constants (9 atoms): 2 s on 4 vCPUs (AMD EPYC).", "Together these used 32 vCPU-hours."]}}